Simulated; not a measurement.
{"formula": "CuAl", "space_group": "C2/m", "property": "dilute substitutional solute", "of": {"solute": "Pt"}, "method": {"name": "r²SCAN supercell, relaxed in a fixed cell and corrected for its strain", "program": "dft", "known_error": "In pure non-magnetic metals, plain r²SCAN missed 22 measured heats of solution by 0.13 eV on average and up to 0.5, 32 changes of volume by 0.6 Å³ and up to 3.8, with transition metals' the worst, and 18 bindings with a vacancy by 0.07 eV and up to 0.2, and all three heats at saturation were 0.3 to 0.7 eV too high; no compound was checked."}, "notes": ["One atom of Pt took the place of one of Cu or Al in a supercell of 80 atoms that repeats every 10.6 Å, and the atoms were relaxed in the fixed cell. Each of six unlike sites was calculated.", "An element's sites are numbered in the order in which the structure lists them."], "structure": {"cell": {"a": 11.989, "b": 4.064, "c": 6.859, "beta": 124.98}, "sites": [["Cu", "2a", 0, 0, 0], ["Cu", "4i", 0.1088, 0, 0.4455], ["Cu", "4i", 0.2579, 0, 0.2753], ["Al", "2d", 0, 0.5, 0.5], ["Al", "4i", 0.1557, 0, 0.8499], ["Al", "4i", 0.3773, 0, 0.7591]], "relaxed_in": "r²SCAN", "starting_structure": "a measured one from the Crystallography Open Database"}, "values": {"replaces": "Cu", "site": ["Cu", "4i", 0.2579, 0, 0.2753], "heat_of_solution_from_its_element_eV": -2.2, "chemical_potential_of_the_replaced_atom_for_that_heat_from_its_element_eV": -0.32, "heat_of_solution_at_saturation_eV": 0.28, "change_of_volume_Å3_per_solute_atom": 5.0}, "ground_state": {"method": "r²SCAN", "program": "dft", "energy_above_hull_meV_per_atom": 0, "magnetic_order": "none"}, "notes_on_the_results": {"notes": ["Its heat of solution on Cu3 is −2.20 eV, counted from fcc Pt (space group Fm-3m), so dissolving it gives off heat. That is for the growth of the host that favours the solute most, with a chemical potential, counted from the element at 0 K, of −0.32 eV for Cu, in equilibrium with solid CuAl₂ from the Materials Project. The heat would be −2.11 eV on Cu1, −2.05 eV on Cu2, −1.32 eV on Al1, −1.05 eV on Al2 and −0.42 eV on Al3, in the growth that favours each. So those differences needn't be site preferences. The Pt prefers the site of Cu3 to that of Al1 by 0.98 eV where the host is grown poorest in Cu, and the site of Cu3 to that of Al1 by 0.78 eV where it is poorest in Al. At saturation the heat on Cu3 is 0.28 eV, with chemical potentials, counted from the elements at 0 K, of −2.38 eV for Pt and −0.22 eV for Cu, in equilibrium with solid Cu₉Al₄ from the Materials Project and solid PtAl₂ from the Materials Project. The higher the heat at saturation, the less dissolves.", "With the Pt on Cu3, relaxing moves the nearest atoms: 7 Al by 0.01 Å outwards on average; 4 Cu by 0.07 Å outwards on average. The Pt ends 0.04 Å off the site, and as nearest neighbours has 7 Al at 2.41 to 2.76 Å and 4 Cu at 2.64 to 2.73 Å. By the cell's stress and the host's bulk modulus, each atom of Pt would swell the crystal by 5.0 Å³, or 37% of a mean atom's volume. The Pt has next to no moment.", "On Cu1 the Pt would change the volume by +4.9 Å³, and has 6 Al at 2.52 to 2.59 Å and 4 Cu at 2.62 Å. On Cu2 it would change the volume by +4.8 Å³, and has 7 Al at 2.51 to 2.68 Å and 4 Cu at 2.66 to 2.74 Å. On Al1 it would change the volume by +1.7 Å³, and has 6 Cu at 2.50 to 2.66 Å and 6 Al at 2.70 to 2.72 Å. On Al2 it would change the volume by +0.0 Å³, and has 6 Cu at 2.55 to 2.81 Å and 5 Al at 2.63 to 2.70 Å.", "No site between the atoms was calculated. Each cell was relaxed again after the Pt had been pushed 0.3 Å off its place, so that no symmetry could hold it. That gained no more than 0.02 eV. A lower form may still have been missed. Zero-point motion and the entropy of vibrations are left out."]}, "run_times": {"this_property": ["Choice of a supercell: 3 s on 16 vCPUs (AMD EPYC).", "r²SCAN single point (10 atoms, 1,176 k-points): 2.4 min on 4 vCPUs (Intel Xeon 6975P-C).", "r²SCAN single point, 14 runs: from 34 s (10 atoms, 1,176 k-points) to 5.6 min (80 atoms, 147 k-points) on 16 vCPUs (AMD EPYC), summing to 35 min.", "r²SCAN relaxation in a fixed cell, 18 runs (80 atoms, 16 k-points): from 40 s (4 steps) to 2.6 min (5 steps) on 16 vCPUs (AMD EPYC), summing to 24 min.", "Together these used 16 vCPU-hours.", "Its runs, timed or not, include those on the perfect crystal, but not any shared ones behind its elements' energies and its competing phases."]}}